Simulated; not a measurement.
{"formula": "Li2RaMnV2O8", "space_group": "P-3", "property": "magnetic ordering temperature, exchange couplings and magnons", "method": {"name": "r²SCAN+U (U = 1.7 eV on Mn and 1 eV on V) fit to collinear orders' energies, with a classical Monte Carlo", "program": "The DFT code and UppASD 6.0.2", "known_error": "On oxides and fluorides with a U it was mostly too low, and came within a quarter of the measured ordering temperature for 7 of 9 in our first test but only 1 of 11 in a second, where it gave 0.1 to 2 times the measured one, and it was far too high for a ferromagnetic iodide."}, "notes": ["These values belong to the calculated collinear order, which may well not be the real one, and another order would have others.", "The couplings are from the energies of collinear orders, with the relaxed crystal held. 6 runs were made, in cells of up to 28 atoms. The k-meshes have 30 to 36 points.", "They are fitted to E = −Σ J e·e over pairs of unit vectors, so a positive J favours parallel spins. There are 3 couplings, out to 9.1 Å, which take in those of longer bonds. The fit has no separate term for one bond within that reach, at 9.06 Å, so its coupling is either missing or taken in by others. They have as many terms as there are energies, so nothing tests the fit.", "The model leaves out anisotropy, which can hold a collinear order against a small gain.", "The Curie–Weiss temperature is much rougher than an ordering temperature, and can have the wrong sign where couplings compete.", "A coupling's neighbours are the number of such pairs that an atom of its first site has, on average.", "With the same couplings, quantum spins S would have mean-field and Curie–Weiss temperatures (S + 1)/S times as large as these classical ones.", "With a U the couplings and magnons may still be too strong. Classical spins order too low, which can hide that in the temperature.", "The values leave out spin–orbit coupling.", "The remaining notes are on the crystal's structure and ground state.", "Nearly all the compounds of Ra from which the hull is built are copies of like elements' compounds, so a missing competing phase is likelier than usual.", "In our tests on oxides of divalent Mn or Ni, the gap in r²SCAN with a U was mostly too narrow, by up to 1.8 eV.", "r²SCAN+U can choose the wrong magnetic order, or give one to a crystal that really has none."], "caution": "Some of these results are doubtful; see the notes after them.", "structure": {"cell": {"a": 5.295, "c": 7.346}, "sites": [["Li", "2d", "1/3", "2/3", 0.2618], ["Ra", "1a", 0, 0, 0], ["Mn", "1b", 0, 0, 0.5], ["V", "2d", "1/3", "2/3", 0.7483], ["O", "2d", "1/3", "2/3", 0.9793], ["O", "6g", 0.0351, 0.3426, 0.6809]], "relaxed_in": "r²SCAN+U (U = 1.7 eV on Mn and 1 eV on V)", "starting_structure": "a guess, made by putting other elements into another crystal's structure, with its cell estimated from like compounds, by learned potentials and a fit to DFT's volumes"}, "values": {"neel_temperature_K": null, "mean_field_temperature_K": null, "curie_weiss_temperature_K": -2.4, "model_keeps_the_order": false, "magnon_bandwidth_meV": null, "mean_spins_with_what_they_induce_μB": {"Mn": 5.0}, "chief_couplings": [{"pair": "Mn–Mn", "distance_Å": 5.29, "neighbours": 6, "spins": "67% opposed", "J_meV": -0.1}, {"pair": "Mn–Mn", "distance_Å": 7.35, "neighbours": 2, "spins": "parallel", "J_meV": 0.0}, {"pair": "Mn–Mn", "distance_Å": 9.06, "neighbours": 6, "spins": "67% opposed", "J_meV": 0.0}]}, "ground_state": {"method": "r²SCAN+U", "program": "dft", "energy_above_hull_meV_per_atom": 1, "magnetic_order": "antiferromagnetic", "kind_of_order_is_decided_in_this_method": false}, "notes_on_the_results": {"notes": ["All of one atom's couplings add up to: Mn +0.20 meV. In such a sum each counts as positive where it favours this order. In the model, parallel spins lie 0.41 meV per spin above this order, with the structure held.", "Cooled in UppASD, the model ends in a spiral or canted state, 0.06 meV per spin below this order. That gain is 36.2% of the cooled state's energy. In that state the Mn–Mn pairs at 5.29 Å that are parallel in this order have a mean cosine of −0.50, and the Mn–Mn pairs at 5.29 Å that are opposed in this order have a mean cosine of −0.50.", "In a classical Monte Carlo (UppASD) the cooled state orders at 0.47 K, against 1.2 K in mean field. Since that state isn't the collinear order that was calculated, neither of its temperatures is given as a value. In one direction its order has next to no stiffness, since its layers or chains are hardly coupled or since couplings cancel, and a lone layer or chain of such spins never quite orders. So the Monte Carlo's figure is only an estimate: the temperature at which the order spreads across the finite sample that was simulated, or across one of its layers. Whether and where the real crystal orders would depend on its anisotropy and on quantum fluctuations, which are left out.", "The remaining notes are on the crystal's structure and ground state.", "The magnetic order is undecided, since the lowest states are too close to rank with confidence.", "The gap depends on the order: in r²SCAN+U and on the same k-points, another state, with a net moment of 5.0 μB per formula unit, has a gap that is 0.13 eV narrower."]}, "run_times": {"this_property": ["r²SCAN+U single point, 6 runs (28 atoms, spin-polarised): from 11 s to 68 s (both of those: 36 k-points) on 16 vCPUs (Intel Xeon), summing to 3.9 min.", "UppASD, classical Heisenberg Monte Carlo temperature scan with the model's ground state (2 spins and 14 couplings per cell, supercells of some thousands of spins): 61 s on 16 vCPUs (AMD EPYC).", "Together these used 78 vCPU-minutes."]}}